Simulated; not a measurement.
{"formula": "RbTlOsF6", "space_group": "P312", "property": "refractive index and optical absorption", "method": {"name": "r²SCAN by independent particles, moved to HSE06's gap, without excitons, local fields, phonons or spin–orbit coupling", "program": "dft", "known_error": "We have no test on magnets, and in our tests on 54 other crystals with direct gaps over 1.2 eV, it missed the refractive index measured below the gap by 3% on average."}, "notes": ["Spin–orbit coupling, which is left out, may change the gap and this spectrum.", "The onsets share the error of HSE06's gap. In our one test on a magnet of a 4d or 5d metal HSE06's gap was about 2 eV wider than the measured one, and in 44 magnetic insulators of 3d metals it missed by 0.7 eV on average.", "The remaining notes are on the crystal's structure and ground state.", "The magnetic orders were compared without spin–orbit coupling, which is strong on Os, and can change which is lowest.", "r²SCAN can choose the wrong magnetic order, or give one to a crystal that really has none."], "caution": "Some of these results are doubtful; see the notes after them.", "structure": {"cell": {"a": 6.493, "c": 5.103}, "sites": [["Rb", "1a", 0, 0, 0], ["Tl", "1d", "1/3", "2/3", 0.5], ["Os", "1f", "2/3", "1/3", 0.5], ["F", "6l", 0.4131, 0.0846, 0.7114]], "relaxed_in": "r²SCAN", "starting_structure": "a calculated one from the Alexandria database"}, "values": {"refractive_index_at_long_wavelengths": 1.57, "electronic_permittivity": 2.46, "refractive_index_at_589_nm": 1.62, "refractive_index_at_589_nm_by_polarisation": {"across c": 1.64, "along c": 1.56}, "birefringence_at_long_wavelengths": 0.047, "birefringence_at_589_nm": 0.111, "abbe_number": null, "onset_of_direct_absorption_at_1_per_μm_eV": 2.25, "onset_above_band_gap_eV": 0.01, "onset_of_direct_absorption_at_10_per_μm_eV": 5.42, "direct_absorption_at_589_nm_per_μm": 0, "efficiency_of_an_ideal_solar_cell_0.5_μm_thick_by_direct_absorption_percent": 4.5}, "ground_state": {"method": "r²SCAN", "program": "dft", "energy_above_hull_meV_per_atom": 78, "magnetic_order": "antiferromagnetic", "kind_of_order_is_decided_in_this_method": false}, "notes_on_the_results": {"notes": ["Every transition is moved up by 1.52 eV, which makes the least direct gap 2.25 eV, as in HSE06. That is also its band gap, to within 0.02 eV.", "The transition across r²SCAN's least direct gap is forbidden or nearly so: its Kane energy 2|p|²/m is under 0.01 eV. No transition at that point up to 3.0 eV higher has a mean Kane energy of 1 eV.", "Some polarisation reaches 1 per μm at 2.25 eV, but from 2.39 to 2.89 eV none does, and only at 2.94 eV do they all. By axis, it is first reached at 2.25 eV across c and 2.92 eV along c. In between, the strongest absorption falls back to 0.00 per μm, at 2.53 eV.", "Up to 9 eV, the mean ε₂, smoothed by 0.1 eV, has peaks of 0.15 at 3.0 eV, 0.21 at 3.7 eV, 1.3 at 5.5 eV and 2.1 at 7.2 eV.", "The mean index doesn't rise from 656 nm to 486, where it is 1.60 and 1.59, so it has no Abbe number.", "Sunlight (AM1.5G) offers 9.9 mA/cm² above the band gap of 2.24 eV, of which a film 500 nm thick on a mirror, with no reflection at its front, absorbs 2.6. With only the radiative loss of a perfect absorber with that gap, a film's efficiency would be 4.5%. That is as uncertain as the absorption near the edge.", "The shift exceeds the gap that it corrects, so the strength of the absorption near the edge is uncertain. Where that absorption is strong, the index is uncertain too, even at long wavelengths. In a magnet one shift for all transitions is crude, and those within an ion's own shell, which colour many such crystals, are missing. Its magnetic order, with its orbitals, has less symmetry than the given structure, and so adds to any difference between polarisations. Domains, or warmth, would average that part out. With Tl, spin–orbit coupling could lower the edge by anything from almost nothing to about 1.2 eV, and no value from this spectrum is corrected for that. If p, d or f levels of Tl and Os form a band edge, spin–orbit coupling mixes them, which can brighten a weak or forbidden transition, though not one that parity forbids, and can shrink the spread between polarisations.", "The order of its spins splits polarisations that the given structure makes alike, so the spread of the onsets is unsure, and the birefringence may owe something to that order.", "A weaker band lies below the main absorption, and the onset at 1 per μm may be either's.", "The remaining notes are on the crystal's structure and ground state.", "The magnetic order is undecided, since the lowest states are too close to rank with confidence.", "In its magnetic order, a distortion strains the crystal by up to 1.1% and shifts atoms by up to 0.07 Å, which is averaged out in the structure that is given.", "Without a U, the gap in r²SCAN of a compound with moments on an open d shell can be several times too narrow."]}, "run_times": {"this_property": ["HSE06 single point with band energies (18 atoms, 18 k-points, bands at 6 k-points, spin-polarised): 43 s on 16 vCPUs (Intel Xeon).", "r²SCAN single point with independent-particle optics (18 atoms, 144 k-points, 162 bands, k·p interpolation between the k-points, spin-polarised): 3.8 min on 16 vCPUs (Intel Xeon).", "r²SCAN single point with independent-particle optics (18 atoms, 144 k-points, 1 k-point for the optics, 36 empty bands, spin-polarised): 65 s on 16 vCPUs (Intel Xeon).", "Together these used 90 vCPU-minutes."]}}